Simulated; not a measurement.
{"formula": "N2H9InP2O8", "space_group": "Fdd2", "property": "electronic permittivity and Born charges", "method": {"name": "HSE06 perturbation theory, with the ions held, on the structure from r²SCAN", "program": "dft", "known_error": "In our tests of HSE06 on 19 crystals without moments, the electronic permittivity was typically 2% from the measured one, and at worst 35% too low, but no tested crystal was molecular or hydrogen-bonded."}, "notes": ["The indices and the reflectance, at normal incidence, hold well below the gap and above the vibrations, and the polarisability is by Clausius and Mossotti's relation. A single permittivity is a mean over directions, and the single index and the reflectance follow from the mean electronic permittivity. The principal indices are listed lowest first, and the birefringence is their spread.", "Tensors have x along a and y in the plane of a and b, and a Born tensor is that of the atom at its site's listed position, with a row for each direction of the field. An element's sites are numbered in the structure's order.", "The remaining notes are on the crystal's structure and ground state.", "The gap in r²SCAN is typically 20 to 30% too narrow, by our tests."], "caution": "Some of these results are doubtful; see the notes after them.", "structure": {"cell": {"a": 9.055, "b": 17.662, "c": 9.842}, "sites": [["N", "16b", 0.0759, 0.101, 0], ["H", "8a", 0, 0, 0.7196], ["H", "16b", 0.0233, 0.3743, 0.5242], ["H", "16b", 0.0739, 0.0763, 0.905], ["H", "16b", 0.1606, 0.1395, -0.0059], ["H", "16b", 0.1474, 0.3107, 0.3232], ["In", "8a", 0, 0, 0.3567], ["P", "16b", 0.0339, 0.2989, 0.8758], ["O", "16b", 0.019, 0.1218, 0.3393], ["O", "16b", 0.0775, 0.2522, 0.751], ["O", "16b", 0.0806, 0.0538, 0.7248], ["O", "16b", 0.0905, 0.247, 0.4444]], "relaxed_in": "r²SCAN", "starting_structure": "a calculated one from the Materials Project"}, "values": {"electronic_permittivity": 2.57, "refractive_index": 1.6, "principal_refractive_indices": [1.595, 1.6, 1.613], "birefringence": 0.018, "reflectance_below_the_gap": 0.054, "electronic_polarisability_Å3_per_formula_unit": 16.1, "electronic_permittivity_tensor": [[2.6, 0, 0], [0, 2.56, 0], [0, 0, 2.54]], "born_charges_e": [{"site": "N", "mean": -0.78, "tensor": [[-0.76, 0.02, 0.01], [-0.01, -0.71, 0.18], [0.05, 0.13, -0.87]]}, {"site": "H1", "mean": 1.07, "tensor": [[1.44, 1.36, 0], [1.04, 1.5, 0], [0, 0, 0.28]]}, {"site": "H2", "mean": 0.5, "tensor": [[0.78, -0.09, 0.19], [-0.06, 0.35, 0.03], [0.19, 0.01, 0.35]]}, {"site": "H3", "mean": 0.53, "tensor": [[0.26, -0.03, -0.05], [-0.04, 0.33, 0.21], [-0.03, 0.22, 1.01]]}, {"site": "H4", "mean": 0.51, "tensor": [[0.72, 0.32, -0.06], [0.32, 0.53, -0.07], [-0.09, -0.1, 0.28]]}, {"site": "H5", "mean": 0.6, "tensor": [[0.4, 0.25, -0.2], [0.23, 0.72, -0.48], [-0.16, -0.44, 0.68]]}, {"site": "In", "mean": 3.61, "tensor": [[3.46, -0.05, 0], [0.2, 3.65, 0], [0, 0, 3.73]]}, {"site": "P", "mean": 3.54, "tensor": [[3.71, -0.1, -0.18], [-0.14, 3.61, -0.32], [-0.11, 0.02, 3.29]]}, {"site": "O1", "mean": -1.77, "tensor": [[-1.43, 0.38, 0.13], [0.35, -2.74, -0.29], [0.09, -0.18, -1.13]]}, {"site": "O2", "mean": -1.72, "tensor": [[-1.55, 0.27, 0.65], [0.2, -1.41, -0.43], [0.56, -0.57, -2.19]]}, {"site": "O3", "mean": -1.86, "tensor": [[-2.41, -0.52, 0.59], [-0.35, -1.57, -0.11], [0.59, -0.12, -1.61]]}, {"site": "O4", "mean": -1.88, "tensor": [[-2.16, -0.62, -0.67], [-0.55, -1.68, -0.16], [-0.65, -0.17, -1.8]]}]}, "ground_state": {"method": "r²SCAN", "program": "dft", "energy_above_hull_meV_per_atom": 0, "magnetic_order": "none"}, "notes_on_the_results": {"notes": ["The structure's stability wasn't tested in HSE06. In r²SCAN a vibration at Γ is imaginary, at 488i cm⁻¹."]}, "run_times": {"this_property": ["HSE06 single point (44 atoms, 9 k-points): 14 s on 16 vCPUs (AMD EPYC).", "HSE06 DFPT permittivity and Born charges with their ground state (44 atoms, 9 k-points, further k-points of its own for the field's response): 72 s on 16 vCPUs (AMD EPYC).", "Together these used 23 vCPU-minutes."]}}